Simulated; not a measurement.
{"formula": "C21H15ClO2S", "space_group": "P-1", "property": "refractive index and optical absorption", "method": {"name": "r²SCAN+rVV10 by independent particles, moved to HSE06's gap, without excitons, local fields, phonons or spin–orbit coupling", "program": "dft", "known_error": "In our tests on three crystals of molecules or rare-gas atoms the refractive index was 6 to 9% too high, partly because their relaxed cells are denser than the measured ones."}, "notes": ["Local fields, which are strong in a molecule or a molecular ion, would lower the index most along its bonds, and can halve the birefringence, though they hardly changed a carbonate's.", "The onsets rest on HSE06's gap, which is too narrow in such crystals, and leave out excitons, which lower a real edge and so take back much of that error, or reverse it. In our two tests, that gap lay 0.3 and 0.4 eV above the measured edge of absorption.", "The remaining notes are on the crystal's structure and ground state.", "In a crystal of molecules, the gap in r²SCAN+rVV10 was typically 35 to 45% narrower than by G₀W₀ in our tests."], "structure": {"cell": {"a": 8.199, "b": 10.052, "c": 10.913, "alpha": 67.86, "beta": 75.38, "gamma": 79.21}, "sites": [["C", "2i", -0.0015, 0.4117, 0.3967], ["C", "2i", 0.0604, 0.5571, 0.1184], ["C", "2i", 0.0769, 0.1333, 0.1979], ["C", "2i", 0.0943, 0.0396, 0.1278], ["C", "2i", 0.1013, 0.4816, 0.8146], ["C", "2i", 0.1296, 0.5552, 0.6761], ["C", "2i", 0.1312, 0.0869, 0.3189], ["C", "2i", 0.1595, 0.4509, 0.3285], ["C", "2i", 0.1665, 0.8984, 0.1804], ["C", "2i", 0.1902, 0.5229, 0.1896], ["C", "2i", 0.2045, 0.945, 0.3727], ["C", "2i", 0.2217, 0.8507, 0.3017], ["C", "2i", 0.2641, 0.9041, 0.4975], ["C", "2i", 0.3013, 0.2032, 0.6825], ["C", "2i", 0.3196, 0.7766, 0.5894], ["C", "2i", 0.3256, 0.9617, 0.6556], ["C", "2i", 0.3478, 0.0437, 0.7266], ["C", "2i", 0.3618, 0.8117, 0.6931], ["C", "2i", 0.4149, 0.966, 0.8417], ["C", "2i", 0.4278, 0.7351, 0.8098], ["C", "2i", 0.4544, 0.8163, 0.8797], ["H", "2i", 0.0272, 0.6434, 0.4948], ["H", "2i", 0.0223, 0.244, 0.1584], ["H", "2i", 0.0538, 0.077, 0.0319], ["H", "2i", 0.0857, 0.6145, 0.0104], ["H", "2i", 0.1186, 0.1611, 0.3719], ["H", "2i", 0.1826, 0.8247, 0.1259], ["H", "2i", 0.1644, 0.2282, 0.7124], ["H", "2i", 0.2051, 0.4542, 0.8676], ["H", "2i", 0.262, 0.4279, 0.382], ["H", "2i", 0.2826, 0.7415, 0.338], ["H", "2i", 0.3154, 0.5547, 0.1376], ["H", "2i", 0.3344, 0.2524, 0.5727], ["H", "2i", 0.3654, 0.2537, 0.7273], ["H", "2i", 0.4393, 0.0229, 0.901], ["H", "2i", 0.4598, 0.6196, 0.8416], ["O", "2i", 0.266, 0.0169, 0.5388], ["O", "2i", 0.4583, 0.511, 0.6769], ["S", "2i", 0.3395, 0.5994, 0.5855], ["Cl", "2i", 0.4551, 0.2718, 0.9781]], "relaxed_in": "r²SCAN+rVV10", "starting_structure": "a measured one from the Crystallography Open Database"}, "values": {"refractive_index_at_long_wavelengths": 1.9, "electronic_permittivity": 3.59, "refractive_index_at_589_nm": 1.99, "refractive_index_at_589_nm_by_polarisation": {"at 34° from a": 1.73, "along b": 1.91, "at 29° from c": 2.28}, "birefringence_at_long_wavelengths": 0.44, "birefringence_at_589_nm": 0.56, "abbe_number": 11, "onset_of_direct_absorption_at_1_per_μm_eV": 3.35, "onset_above_band_gap_eV": 0.11, "onset_of_direct_absorption_at_10_per_μm_eV": 3.46, "direct_absorption_at_589_nm_per_μm": 0, "efficiency_of_an_ideal_solar_cell_0.5_μm_thick_by_direct_absorption_percent": 2.0}, "ground_state": {"method": "r²SCAN+rVV10", "program": "dft", "energy_above_hull_meV_per_atom": 226, "magnetic_order": "none"}, "notes_on_the_results": {"notes": ["Every transition is moved up by 0.66 eV, which makes the least direct gap 3.24 eV, as in HSE06. That is also its band gap.", "The transition across r²SCAN+rVV10's least direct gap, at Γ, is forbidden or nearly so: its Kane energy 2|p|²/m is under 0.01 eV. The first transition at that point whose mean Kane energy is 1 eV or more lies 0.19 eV higher.", "Some polarisation reaches 1 per μm at 3.30 eV, and at 3.96 eV all of them do, a spread of 0.66 eV. The first polarisation lies at 31° from c and the last at 24° from a, 78° apart.", "Up to 10 eV, the mean ε₂, smoothed by 0.1 eV, has peaks of 4.2 at 3.6 eV, 2.4 at 4.1 eV, 5.2 at 5.9 eV and 1.2 at 7.4 eV."]}, "run_times": {"this_property": ["HSE06 single point with band energies (80 atoms, 12 k-points, bands at 6 k-points): 90 s on 32 vCPUs (Intel Xeon).", "r²SCAN+rVV10 single point with independent-particle optics (80 atoms, 24 k-points, 12-point k-mesh for the optics, 317 bands, k·p interpolation between the k-points): 57 s on 16 vCPUs (AMD EPYC).", "r²SCAN+rVV10 single point with independent-particle optics (80 atoms, 24 k-points, 1 k-point for the optics, 112 empty bands): 31 s on 16 vCPUs (AMD EPYC).", "Together these used 71 vCPU-minutes."]}}